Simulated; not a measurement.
{"material": "Sb(0001) on Y₂Si₂O₇(111) (thortveitite structure)", "family": "metal films on oxides and halides", "design": {"metal": "Sb(0001)", "substrate": "Y2Si2O7(111)"}, "interface": "Sb(0001) on Y₂Si₂O₇(111) (thortveitite structure)", "metal_structure": "α-arsenic", "model": "A clean film on a clean face, at 0 K. It is strained to a common cell with at least six of its atoms to a layer, and never to a smaller one or a multiple of that, even where the two lattices match, so it usually meets the face at many different sites. The work of adhesion is the work to part them, or twice the metal's surface energy if that is less. The contact angle follows from it by the Young–Dupré equation.", "method": "r²SCAN+rVV10 with PAW at 450 eV, in the DFT code. The learned potential PET-MAD searched for the face's reconstruction and the film's placing, and DFT relaxed the lowest that it found, with the ceramic's lower half held and the film's outer layers rigid. There is no dipole correction. Each material's crystal and surface energy, and an insulator's band edges, were calculated once beforehand, and aren't among this design's timed runs.", "check_against_measurements": {"summary": "The work of adhesion was compared with published wetting, mostly read at second hand (Harding 1970, Ogino 1973, Li 1992, Gladkikh 2015, and others). Nearly all is of liquid drops, whose works were divided by 0.78, the median ratio of the liquids' measured tensions to the calculated surface energies. On 46 pairs, changes were 0.73 J/m² off, against 0.84 for predicting none, but changes of substrate alone were no better than predicting none, and Fe, Co and Ni on silica came out about 1 J/m² too low. So the least change is supported only for a change of metal. A single contact angle, fitted to all pairs, does better, at 0.60. Pairs that reacted in the laboratory were left out, though some are allowed here, such as Ti on MgO. The angle was not scored, and the height and the barrier are unchecked. Three pairs that were found later, on Y₂O₃ and BaTiO₃, were missed by 0.4 to 0.6 J/m², and leave those figures nearly as they are. Only 16 of the listed crystals were compared, so the rest are unchecked, as are films of Sb, Bi and compounds.", "properties": {"work of adhesion": {"bar": "missed, with an error in a change of 0.73 J/m² where at most 0.45 was allowed, and 73% of signs right where 80% were needed", "least_change_taken_as_resolved": "0.8 J/m²"}}, "failed": {"a work of adhesion's change between two substrates": "an error in a change of 0.68 J/m², against a bar of 0.45 and 0.60 for predicting no change"}}, "work_of_adhesion_J_per_m2": 0.37, "work_to_part_J_per_m2": 0.37, "work_to_part_before_sides_relax_J_per_m2": 0.4, "work_to_part_by_PET_MAD_J_per_m2": 0.22, "given_back_as_sides_relax_J_per_m2": {"film": 0.01, "ceramic": 0.01}, "contact_angle_degrees": 77, "metal_surface_energy_J_per_m2": 0.3, "ceramic_surface_energy_mean_of_both_faces_J_per_m2": 1.54, "first_layer_above_highest_ceramic_atom_angstrom": 2.5, "first_layer_to_nearest_ceramic_atom": {"Sb–O": {"least_angstrom": 3.17, "mean_angstrom": 3.41, "film_atoms": 8, "film_atoms_near_the_least": 6, "near_means_within_angstrom": 0.35}, "Sb–Y": {"least_angstrom": 3.31, "mean_angstrom": 4.07, "film_atoms": 8, "film_atoms_near_the_least": 2, "near_means_within_angstrom": 0.35}, "Sb–Si": {"least_angstrom": 3.76, "mean_angstrom": 4.26, "film_atoms": 8, "film_atoms_near_the_least": 4, "near_means_within_angstrom": 0.35}}, "in_the_top_angstrom_of_a_cell_of_the_bare_face": "3 O, 1 Y and 1 Si", "area_angstrom2": 131.2, "film_principal_strains": [0.0513, -0.0381], "angle_as_laid_between_film_shortest_in_plane_bond_and_face_shortest_repeat_degrees": 0.0, "k_mesh": [3, 2, 1], "electron_barrier_with_HSE06_edges_eV": 3.4, "ceramic_HSE06_gap_on_its_mesh_eV": 6.62, "barrier_range_over_the_middle_atoms_eV": 1.02, "barrier_definition": "The bulk's HSE06 conduction edge, lined up on the electrostatic potential at the slab's middle atoms, less the slab's r²SCAN+rVV10 Fermi level. The range is the span of those atoms' line-ups. That span is between single sites of a thin, relaxed slab, and isn't the mean's error. In 173 test designs the innermost atoms alone moved the mean by at most about 0.25 eV.", "bulk_HSE06_and_r2SCAN_edges_seconds_on_16_CPUs": 20, "crystals": ["Y₂Si₂O₇ is indexed in C2/m, with a = 6.875 Å, b = 8.963 Å, c = 4.717 Å, β = 101.7°, as DFT relaxed it. It started from the Crystallography Open Database's entry 2013549, which PET-MAD relaxed first.", "Sb is indexed in R-3m, with a = 4.328 Å, c = 11.344 Å, as DFT relaxed it. It started from the Crystallography Open Database's entry 9009655, which PET-MAD relaxed first."], "structure_relaxed_by_PET_MAD": {"cell_angstrom": [[4.769, 7.744, 0.0], [-12.176, 7.744, 0.0], [0.0, 0.0, 31.352]], "elements": ["O", "O", "O", "Y", "Y", "Y", "O", "O", "O", "Si", "Si", "Si", "O", "O", "O", "O", "O", "O", "O", "O", "O", "Si", "Si", "Si", "O", "O", "O", "Y", "Y", "Y", "O", "O", "O", "O", "O", "O", "Y", "Y", "Y", "O", "O", "O", "Si", "Si", "Si", "O", "O", "O", "O", "O", "O", "O", "O", "O", "Si", "Si", "Si", "O", "O", "O", "Y", "Y", "Y", "O", "O", "O", "O", "O", "O", "Y", "Y", "Y", "O", "O", "O", "Si", "Si", "Si", "O", "O", "O", "O", "O", "O", "O", "O", "O", "Si", "Si", "Si", "O", "O", "O", "Y", "Y", "Y", "O", "O", "O", "Sb", "Sb", "Sb", "Sb", "Sb", "Sb", "Sb", "Sb", "Sb", "Sb", "Sb", "Sb", "Sb", "Sb", "Sb", "Sb", "Sb", "Sb", "Sb", "Sb", "Sb", "Sb", "Sb", "Sb", "Sb", "Sb", "Sb", "Sb", "Sb", "Sb", "Sb", "Sb", "Sb", "Sb", "Sb", "Sb", "Sb", "Sb", "Sb", "Sb", "Sb", "Sb", "Sb", "Sb", "Sb", "Sb", "Sb", "Sb"], "positions_angstrom": [[-10.124, 7.568, 5.5], [1.172, 7.568, 5.5], [-4.476, 7.568, 5.5], [-4.784, 12.995, 6.072], [1.743, 5.251, 6.072], [-3.905, 5.251, 6.072], [-6.474, 11.721, 5.797], [0.054, 3.976, 5.797], [-5.594, 3.976, 5.797], [-3.348, 8.263, 6.473], [-8.996, 8.263, 6.473], [2.3, 8.263, 6.473], [-2.454, 6.92, 6.782], [-8.102, 6.92, 6.782], [3.194, 6.92, 6.782], [-2.076, 9.35, 6.3], [-7.724, 9.35, 6.3], [-1.197, 1.606, 6.3], [-3.368, 11.599, 6.63], [-9.016, 11.599, 6.63], [-2.489, 3.855, 6.63], [-1.887, 11.01, 6.777], [-7.535, 11.01, 6.777], [-1.007, 3.266, 6.777], [-4.32, 8.92, 7.596], [-9.968, 8.92, 7.596], [1.328, 8.92, 7.596], [-11.782, 7.64, 7.173], [-0.486, 7.64, 7.173], [-6.134, 7.64, 7.173], [-5.715, 13.765, 7.923], [0.812, 6.021, 7.923], [-4.836, 6.021, 7.923], [-6.959, 11.06, 8.317], [-0.431, 3.315, 8.317], [-1.31, 11.06, 8.317], [-5.102, 10.097, 9.202], [1.426, 2.353, 9.202], [0.546, 10.097, 9.202], [-1.005, 8.388, 9.217], [-6.653, 8.388, 9.217], [-0.126, 0.644, 9.217], [-5.063, 13.572, 9.404], [1.464, 5.828, 9.404], [-4.184, 5.828, 9.404], [-4.187, 12.198, 9.479], [2.34, 4.454, 9.479], [-3.308, 4.454, 9.479], [-8.867, 7.075, 9.834], [2.429, 7.075, 9.834], [-3.219, 7.075, 9.834], [-3.134, 9.652, 10.279], [-8.781, 9.652, 10.287], [-2.254, 1.906, 10.298], [-2.24, 8.293, 10.278], [-7.888, 8.292, 10.275], [3.411, 8.291, 10.277], [-6.348, 13.464, 10.418], [0.177, 5.725, 10.419], [-5.47, 5.717, 10.418], [-2.21, 11.704, 10.313], [-7.858, 11.708, 10.298], [-1.332, 3.968, 10.302], [-6.024, 10.749, 11.273], [0.505, 3.0, 11.24], [-0.361, 10.74, 11.276], [-1.606, 8.053, 11.765], [-7.25, 8.047, 11.756], [4.056, 8.044, 11.757], [-6.883, 14.121, 12.477], [-0.357, 6.393, 12.48], [-6.001, 6.394, 12.474], [-7.766, 5.044, 12.024], [-8.65, 12.785, 12.002], [-2.118, 5.04, 12.028], [-5.655, 10.77, 12.878], [0.85, 3.044, 12.849], [-4.8, 3.029, 12.891], [-4.371, 9.909, 13.248], [-10.054, 9.921, 13.245], [-3.547, 2.148, 13.33], [-5.272, 12.395, 13.332], [1.236, 4.67, 13.278], [-4.41, 4.658, 13.322], [-9.637, 7.04, 12.766], [1.66, 7.057, 12.737], [-3.986, 7.045, 12.74], [-8.76, 5.705, 13.116], [2.526, 5.713, 13.084], [-3.125, 5.704, 13.108], [-1.352, 10.396, 13.725], [-6.94, 10.35, 13.748], [-0.46, 2.663, 13.691], [-2.719, 8.742, 13.614], [-8.384, 8.769, 13.577], [-1.835, 1.022, 13.579], [-7.666, 6.383, 14.143], [3.614, 6.365, 14.121], [-2.05, 6.383, 14.153], [-0.572, 8.216, 16.641], [1.841, 12.086, 16.605], [-2.448, 12.082, 16.517], [-6.7, 12.114, 16.553], [-0.019, 15.966, 16.592], [-4.304, 15.996, 16.768], [-8.551, 16.002, 16.797], [-6.137, 19.854, 16.655], [-2.654, 9.571, 18.1], [-0.278, 13.412, 18.045], [-4.506, 13.377, 18.088], [-8.744, 13.406, 18.155], [-2.071, 17.342, 18.091], [-6.368, 17.364, 18.193], [1.528, 9.611, 18.183], [3.948, 13.431, 18.138], [1.282, 7.081, 20.561], [3.666, 10.953, 20.561], [-0.57, 10.953, 20.561], [-4.806, 10.953, 20.561], [1.814, 14.825, 20.561], [-2.422, 14.825, 20.561], [-6.658, 14.825, 20.561], [-4.274, 18.698, 20.561], [-0.748, 8.372, 22.071], [1.637, 12.244, 22.071], [-2.599, 12.244, 22.071], [-6.835, 12.244, 22.071], [-0.215, 16.116, 22.071], [-4.451, 16.116, 22.071], [-8.687, 16.116, 22.071], [-6.303, 19.988, 22.071], [-2.777, 9.662, 24.342], [-0.392, 13.535, 24.342], [-4.629, 13.535, 24.342], [-8.865, 13.535, 24.342], [-2.244, 17.407, 24.342], [-6.48, 17.407, 24.342], [1.459, 9.662, 24.342], [3.844, 13.535, 24.342], [1.282, 7.081, 25.852], [3.666, 10.953, 25.852], [-0.57, 10.953, 25.852], [-4.806, 10.953, 25.852], [1.814, 14.825, 25.852], [-2.422, 14.825, 25.852], [-6.658, 14.825, 25.852], [-4.274, 18.698, 25.852]]}, "structure_relaxed_by_DFT": {"cell_angstrom": [[4.769, 7.744, 0.0], [-12.176, 7.744, 0.0], [0.0, 0.0, 31.352]], "elements": ["O", "O", "O", "Y", "Y", "Y", "O", "O", "O", "Si", "Si", "Si", "O", "O", "O", "O", "O", "O", "O", "O", "O", "Si", "Si", "Si", "O", "O", "O", "Y", "Y", "Y", "O", "O", "O", "O", "O", "O", "Y", "Y", "Y", "O", "O", "O", "Si", "Si", "Si", "O", "O", "O", "O", "O", "O", "O", "O", "O", "Si", "Si", "Si", "O", "O", "O", "Y", "Y", "Y", "O", "O", "O", "O", "O", "O", "Y", "Y", "Y", "O", "O", "O", "Si", "Si", "Si", "O", "O", "O", "O", "O", "O", "O", "O", "O", "Si", "Si", "Si", "O", "O", "O", "Y", "Y", "Y", "O", "O", "O", "Sb", "Sb", "Sb", "Sb", "Sb", "Sb", "Sb", "Sb", "Sb", "Sb", "Sb", "Sb", "Sb", "Sb", "Sb", "Sb", "Sb", "Sb", "Sb", "Sb", "Sb", "Sb", "Sb", "Sb", "Sb", "Sb", "Sb", "Sb", "Sb", "Sb", "Sb", "Sb", "Sb", "Sb", "Sb", "Sb", "Sb", "Sb", "Sb", "Sb", "Sb", "Sb", "Sb", "Sb", "Sb", "Sb", "Sb", "Sb"], "positions_angstrom": [[-10.124, 7.568, 5.5], [1.172, 7.568, 5.5], [-4.476, 7.568, 5.5], [-4.784, 12.995, 6.072], [1.743, 5.251, 6.072], [-3.905, 5.251, 6.072], [-6.474, 11.721, 5.797], [0.054, 3.976, 5.797], [-5.594, 3.976, 5.797], [-3.348, 8.263, 6.473], [-8.996, 8.263, 6.473], [2.3, 8.263, 6.473], [-2.454, 6.92, 6.782], [-8.102, 6.92, 6.782], [3.194, 6.92, 6.782], [-2.076, 9.35, 6.3], [-7.724, 9.35, 6.3], [-1.197, 1.606, 6.3], [-3.368, 11.599, 6.63], [-9.016, 11.599, 6.63], [-2.489, 3.855, 6.63], [-1.887, 11.01, 6.777], [-7.535, 11.01, 6.777], [-1.007, 3.266, 6.777], [-4.32, 8.92, 7.596], [-9.968, 8.92, 7.596], [1.328, 8.92, 7.596], [-11.782, 7.64, 7.173], [-0.486, 7.64, 7.173], [-6.134, 7.64, 7.173], [-5.715, 13.765, 7.923], [0.812, 6.021, 7.923], [-4.836, 6.021, 7.923], [-6.959, 11.06, 8.317], [-0.431, 3.315, 8.317], [-1.31, 11.06, 8.317], [-5.102, 10.097, 9.202], [1.426, 2.353, 9.202], [0.546, 10.097, 9.202], [-1.005, 8.388, 9.217], [-6.653, 8.388, 9.217], [-0.126, 0.644, 9.217], [-5.063, 13.572, 9.404], [1.464, 5.828, 9.404], [-4.184, 5.828, 9.404], [-4.187, 12.198, 9.479], [2.34, 4.454, 9.479], [-3.308, 4.454, 9.479], [-8.867, 7.075, 9.834], [2.429, 7.075, 9.834], [-3.219, 7.075, 9.834], [-3.132, 9.656, 10.269], [-8.779, 9.655, 10.279], [-2.252, 1.908, 10.29], [-2.241, 8.295, 10.275], [-7.889, 8.294, 10.27], [3.41, 8.292, 10.275], [-6.351, 13.467, 10.415], [0.175, 5.727, 10.417], [-5.473, 5.72, 10.414], [-2.207, 11.707, 10.316], [-7.854, 11.711, 10.301], [-1.328, 3.97, 10.308], [-6.016, 10.748, 11.261], [0.511, 2.99, 11.231], [-0.358, 10.738, 11.262], [-1.611, 8.054, 11.761], [-7.252, 8.046, 11.749], [4.05, 8.039, 11.753], [-6.882, 14.126, 12.483], [-0.355, 6.402, 12.485], [-5.997, 6.404, 12.477], [-7.76, 5.045, 12.02], [-8.646, 12.78, 12.0], [-2.111, 5.034, 12.03], [-5.656, 10.763, 12.866], [0.848, 3.031, 12.841], [-4.805, 3.023, 12.877], [-4.379, 9.889, 13.235], [-10.058, 9.905, 13.244], [-3.554, 2.136, 13.31], [-5.263, 12.381, 13.323], [1.236, 4.652, 13.262], [-4.41, 4.647, 13.311], [-9.638, 7.03, 12.756], [1.66, 7.041, 12.742], [-3.981, 7.033, 12.727], [-8.757, 5.699, 13.115], [2.529, 5.697, 13.088], [-3.122, 5.694, 13.11], [-1.359, 10.385, 13.703], [-6.949, 10.352, 13.726], [-0.464, 2.646, 13.678], [-2.724, 8.735, 13.626], [-8.384, 8.765, 13.58], [-1.844, 1.019, 13.587], [-7.664, 6.393, 14.134], [3.619, 6.359, 14.119], [-2.049, 6.391, 14.146], [-0.535, 8.214, 16.644], [1.834, 12.066, 16.605], [-2.453, 12.079, 16.5], [-6.712, 12.127, 16.55], [-0.05, 15.953, 16.595], [-4.324, 15.982, 16.773], [-8.531, 15.999, 16.811], [-6.139, 19.85, 16.652], [-2.657, 9.564, 18.072], [-0.291, 13.392, 18.046], [-4.517, 13.359, 18.094], [-8.754, 13.397, 18.167], [-2.094, 17.348, 18.092], [-6.371, 17.375, 18.223], [1.534, 9.604, 18.208], [3.945, 13.425, 18.134], [1.285, 7.084, 20.494], [3.67, 10.956, 20.494], [-0.567, 10.956, 20.494], [-4.803, 10.956, 20.494], [1.818, 14.828, 20.494], [-2.418, 14.828, 20.494], [-6.654, 14.828, 20.494], [-4.27, 18.7, 20.494], [-0.744, 8.374, 22.004], [1.64, 12.246, 22.004], [-2.596, 12.246, 22.004], [-6.832, 12.246, 22.004], [-0.212, 16.119, 22.004], [-4.448, 16.119, 22.004], [-8.684, 16.119, 22.004], [-6.299, 19.991, 22.004], [-2.773, 9.665, 24.275], [-0.389, 13.537, 24.275], [-4.625, 13.537, 24.275], [-8.861, 13.537, 24.275], [-2.241, 17.409, 24.275], [-6.477, 17.409, 24.275], [1.463, 9.665, 24.275], [3.847, 13.537, 24.275], [1.285, 7.084, 25.786], [3.67, 10.956, 25.786], [-0.567, 10.956, 25.786], [-4.803, 10.956, 25.786], [1.818, 14.828, 25.786], [-2.418, 14.828, 25.786], [-6.654, 14.828, 25.786], [-4.27, 18.7, 25.786]]}, "run_times": ["search of a film's placings with PET-MAD (147 atoms): 117 s on 16 vCPUs (AMD EPYC).", "r²SCAN+rVV10 relaxation of a slab, 5 runs (48 to 147 atoms): 22 to 445 s each on 16 vCPUs (AMD EPYC, Intel Xeon).", "r²SCAN+rVV10 levels of a slab (147 atoms): 149 s on 16 vCPUs (AMD EPYC)."]}